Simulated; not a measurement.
{"subject": "Diffusion of one Co adatom on two layers of pseudomorphic Re on Ru(0001)", "series": ["Adatoms on two layers of pseudomorphic Re on Ru(0001), in which the adatom changes", "Co adatoms on Ru(0001), with a pseudomorphic cap beneath them, in which the cap changes"], "substrate": "The cell has Re₃₂Ru₄₈ and one adatom, in 10.79 × 10.79 Å at 60°, and is 24.0 Å high. It was cut from the hcp crystal (a = 2.697 Å in r²SCAN+rVV10, and r²SCAN+rVV10's c/a of 1.577), with close-packed rows along x, and its lowest 32 atoms are held. The added element's arrangement is a chosen model, begun on the sites that continue the metal's own stacking, and wasn't compared with others, such as mixed, clustered or misfitted ones. The clean slab was relaxed in each semilocal method, also from one random shake, which found nothing lower by over 0.02 eV. No other reconstruction was tried, whatever the real face does.", "method": {"r²SCAN+rVV10": "Plane-wave PAW in the DFT code, with a cutoff of 510 eV (the middle of a smooth one), 3 × 3 k-points centred on Γ, Gaussian smearing of 0.15 eV extrapolated to zero, and a dipole correction. Spin is collinear, with a free moment. Each site and saddle is converged to 0.03 eV/Å on DFT's own forces, and each saddle's DFT curvature along its path is negative or nearly zero, unless a doubt says otherwise. Forces had an SCF tolerance of 1e-6 eV an atom, which is looser than the default. Each energy had the default, and the program's search for lower electronic states.", "PBEsol": "Converged in the same way at its own lattice constant (-0.2%), with a cutoff of 420 eV. Its points began at r²SCAN+rVV10's, and it had no search of its own for other sites or paths.", "RPBE": "Converged in the same way at its own lattice constant (+1.4%), with a cutoff of 420 eV. Its points began at r²SCAN+rVV10's, and it had no search of its own for other sites or paths.", "search": "The learned potential PET-OMat-S v1.0.0, corrected to this case's 12 r²SCAN+rVV10 points, proposed the structures. From 6 unlike places it found 2 sites and traced 2 paths between sites, and 4 exchanges with one surface atom, of which DFT followed the lowest if it came within about 0.6 eV of the hops. Every energy here is DFT's, but which sites a saddle joins, and the stability of each point in other directions, rest on that corrected potential. An exchange that DFT didn't follow can still end far below the adatom's lowest site.", "left_out": "The energies have no zero-point or thermal part, and no spin–orbit coupling. The cell is neutral, and the surface has no defects but those named."}, "known_errors": ["No measurement on a strained, capped, alloyed or partly covered metal was compared. Against 87 measured barriers on flat faces, mostly of metals, r²SCAN+rVV10's median error is 26% (0.08 eV), more often too high than too low, which misses our mark of 20%. Between cases that share an adatom or a substrate and differ by over 0.1 eV, it has the right order in 169 of 186 pairs, with a mean error of 47% of the mean difference. The measurements have errors too, and those of different laboratories sometimes differ severalfold. On the 67 that all three have, the median errors are 25% in r²SCAN+rVV10, 26% in PBEsol and 19% in RPBE.", "Against 26 measured adsorption energies of metal atoms, nearly all on metals, r²SCAN+rVV10's median error is 26% (0.53 eV; always guessing the measured median gives 15%), and it binds too strongly in 21. That misses our mark of 10%.", "A harder search from other starts, begun on another potential, was made for 24 random cases of this sort. It changed none of 31 barriers by over 0.03 eV, and 2 more had a value in only one of the searches. Rearranged structures are only met by chance, and it met one over 0.1 eV below the usual search's lowest in 1 of those cases. In one its lowest site was 1.6 eV (20%) higher.", "In 15 random cases on flat metals, two more layers with a finer k-mesh and more vacuum changed barriers by a mean of 0.01 eV (2% of their mean size) and at most 0.03 eV, and adsorption energies by a mean of 0.04 eV (1% or less of their mean size) and at most 0.14 eV. In 1 case the larger cell gave no barrier. In one more the two cells' lowest sites were unlike structures, 2.8 eV apart.", "In 11 random cases on flat metals, a wider cell changed barriers by a mean of 0.01 eV (3% of their mean size) and at most 0.07 eV, and adsorption energies by a mean of 0.04 eV (1% of their mean size) and at most 0.11 eV. In one more the two cells' lowest sites were unlike structures, 1.1 eV apart."], "meanings": "An adsorption energy is from the clean slab and the free atom, and is negative where the atom binds. A barrier for hopping is the highest saddle on the lowest route that was found from the adatom's lowest site to a copy of it, less that site's energy. A structure counts as rearranged, and not as a site, if an atom of the slab has left its place, or if the adatom lies over 2 Å below where it would touch the slab from above (by covalent radii).", "energies_eV": {"barrier for hopping, in the easiest direction": {"r²SCAN+rVV10": 0.161, "PBEsol": 0.355, "RPBE": 0.266}, "adsorption energy": {"r²SCAN+rVV10": -4.068, "PBEsol": -4.908, "RPBE": -3.663}}, "agreement_between_methods": ["The barrier for hopping spans 0.194 eV among these 3 methods, or 74% of their mean size.", "The adsorption energy spans 1.245 eV among these 3 methods, or 30% of their mean size.", "They agree on the sign of each energy that more than one of them gives."], "rates_per_second": {"about": "At 25, 100, 250 and 400 °C, for crossing one copy of that saddle from the site that its barrier counts from, by transition-state theory with no tunnelling or recrossing. Every method takes r²SCAN+rVV10's prefactors, which treat the adatom alone, on a held slab, as a quantum harmonic oscillator. The prefactors haven't been checked against measurements, and an error of 0.1 eV in a barrier changes a rate 49-fold at 25 °C and 5.6-fold at 400 °C.", "hopping, in the easiest direction": {"prefactor": "2.7e12, 2.7e12, 2.7e12, 2.7e12 (from vibrations of 3.3, 3.3 and 6.1 THz at the site, and 3.9 and 6.1 THz across the saddle)", "note": "The barrier is under 3 kT from 400 °C in r²SCAN+rVV10. The motion is then no longer by separate hops, and the rate is only a scale.", "r²SCAN+rVV10": "5.2e9, 1.8e10, 7.6e10, 1.7e11", "PBEsol": "2.7e6, 4.3e7, 1.0e9, 5.9e9", "RPBE": "8.7e7, 6.9e8, 7.4e9, 2.8e10", "fastest_over_slowest": "1.9e3, 4.2e2, 74, 28"}}, "routes_in_r²SCAN+rVV10": {"barrier for hopping, in the easiest direction": "Routes of this height span the whole plane. On the corrected potential one of them has 2 moves, of 1.6 and 1.6 Å, and advances by (-1.4, -2.3) Å."}, "sites_and_saddles_in_r²SCAN+rVV10": {"lowest site": {"place": "an hcp hollow (above an atom of the second layer)", "nearest_neighbours_A": "3 Re at 2.47", "height_over_the_clean_slab's_outermost_atom_A": 1.93, "most_displaced_atom_of_the_slab": "Re, by 0.07 Å", "adatom's_Bader_charge_e": 0.11, "adatom's_Hirshfeld_moment_muB": 2.04, "cell's_moment_muB": 2.24, "change_in_the_work_function_eV": -0.57, "atoms_around_the_adatom_A": "Co 0.00 0.00 0.00; Re 1.39 0.80 -1.88; Re -1.39 0.80 -1.88; Re 0.00 -1.60 -1.88; Re 0.00 3.11 -1.93; Re 2.69 -1.56 -1.93; Re -2.69 -1.56 -1.93; Re 0.00 0.00 -4.00"}, "saddle of the hop": {"energy_over_the_lowest_site_eV": 0.161, "place": "a bridge", "nearest_neighbours_A": "2 Re at 2.42", "height_over_the_clean_slab's_outermost_atom_A": 1.98, "most_displaced_atom_of_the_slab": "Re, by 0.07 Å", "adatom's_Bader_charge_e": 0.15, "adatom's_Hirshfeld_moment_muB": 2.1, "cell's_moment_muB": 2.2, "change_in_the_work_function_eV": -0.6, "adatom's_rough_share_of_the_motion_along_the_path": 0.95, "atoms_around_the_adatom_A": "Co 0.00 0.00 0.00; Re -1.40 -0.06 -1.97; Re 1.41 -0.06 -1.97; Re 0.00 2.24 -1.92; Re 0.00 -2.38 -1.94; Re -2.70 2.28 -1.99; Re 2.70 2.28 -1.99; Re -2.70 -2.40 -1.99; Re 2.71 -2.40 -1.99; Re 0.00 -0.84 -4.09"}, "other site 1": {"energy_over_the_lowest_site_eV": 0.076, "place": "an fcc hollow (above no atom of the second layer)", "nearest_neighbours_A": "3 Re at 2.51", "height_over_the_clean_slab's_outermost_atom_A": 1.99, "most_displaced_atom_of_the_slab": "Re, by 0.05 Å", "adatom's_Bader_charge_e": 0.14, "adatom's_Hirshfeld_moment_muB": 2.1, "cell's_moment_muB": 2.27, "change_in_the_work_function_eV": -0.6, "atoms_around_the_adatom_A": "Co 0.00 0.00 0.00; Re -1.37 -0.79 -1.94; Re 0.00 1.58 -1.94; Re 1.37 -0.79 -1.94; Re -2.69 1.56 -1.99; Re 0.00 -3.11 -1.99; Re 2.70 1.56 -1.99"}}, "clean_surface": {"work_function_eV": {"r²SCAN+rVV10": 5.31, "PBEsol": 5.26, "RPBE": 4.96}, "top_layer's_d_band_centre_from_the_Fermi_level_eV": {"r²SCAN+rVV10": {"Re": -0.59}}}, "free_atom": {"moment_muB": {"r²SCAN+rVV10": 3.0, "PBEsol": 3.0, "RPBE": 3.0}}, "run_times": ["r²SCAN+rVV10 relaxation of a bulk metal in the DFT code (2 atoms): 12 s on 8 vCPUs (AMD EPYC).", "r²SCAN+rVV10 relaxation of a clean slab (80 atoms): 556 s on 16 vCPUs (AMD EPYC).", "search for sites and paths on the learned potential PET-OMat-S v1.0.0 (81 atoms): 314 s on 8 vCPUs (AMD EPYC).", "r²SCAN+rVV10 single points that steer the search in the DFT code, 3 runs (81 atoms): 19 to 41 s each on one H100.", "search for sites and paths on the learned potential PET-OMat-S v1.0.0, corrected to the DFT points so far, 2 runs (81 atoms): 136 to 206 s each on 8 vCPUs (AMD EPYC).", "r²SCAN+rVV10 points that settle a minimum, and its search for lower states, in the DFT code, 2 runs (81 atoms): 46 to 53 s each on one H100.", "r²SCAN+rVV10 points that settle a saddle, and its search for lower states, in the DFT code (81 atoms): 79 s on one H100.", "r²SCAN+rVV10 single point of a clean slab, with the search for lower states, in the DFT code (80 atoms): 43 s on one H100.", "r²SCAN+rVV10 states of a free atom in the DFT code (1 atoms): 152 s on 8 vCPUs (AMD EPYC).", "r²SCAN+rVV10 single points for the adatom's vibrations in the DFT code, 2 runs (81 atoms): 67 to 77 s each on one H100.", "PBEsol relaxation of a bulk metal in the DFT code (2 atoms): 8 s on 8 vCPUs (AMD EPYC).", "PBEsol relaxation of a clean slab, 2 runs (80 atoms): 25 to 279 s each on 16 vCPUs (AMD EPYC).", "PBEsol single point of a clean slab, with the search for lower states, in the DFT code (80 atoms): 459 s on 16 vCPUs (AMD EPYC).", "PBEsol states of a free atom in the DFT code (1 atoms): 26 s on 8 vCPUs (AMD EPYC).", "PBEsol points that settle a minimum, and its search for lower states, in the DFT code, 2 runs (81 atoms): 38 to 43 s each on one H100.", "PBEsol points that settle a saddle, and its search for lower states, in the DFT code (81 atoms): 46 s on one H100.", "RPBE relaxation of a bulk metal in the DFT code (2 atoms): 8 s on 8 vCPUs (AMD EPYC).", "RPBE relaxation of a clean slab, 2 runs (80 atoms): 24 to 270 s each on 16 vCPUs (AMD EPYC).", "RPBE single point of a clean slab, with the search for lower states, in the DFT code (80 atoms): 439 s on 16 vCPUs (AMD EPYC).", "RPBE states of a free atom in the DFT code (1 atoms): 30 s on 8 vCPUs (AMD EPYC).", "RPBE points that settle a minimum, and its search for lower states, in the DFT code, 2 runs (81 atoms): 35 to 51 s each on one H100.", "RPBE points that settle a saddle, and its search for lower states, in the DFT code (81 atoms): 48 s on one H100."]}